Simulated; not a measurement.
{"formula": "BaTi3(BO3)4", "space_group": "C2", "property": "dielectric response", "method": {"name": "r²SCAN+U (U = 1.4 eV on Ti) finite displacements for the vibrations and the Born charges, by forces and Berry phases, and HSE06 perturbation theory for the electronic permittivity, at 0 K, in its magnetic order", "program": "dft", "known_error": "In our tests of this method on magnetic insulators in which HSE06 gave a value, most of them with a U, the electronic permittivity was typically 5% from the measured one (12 crystals, whose mean errors reached 10%), and the static one typically 7% (15, many measured at room temperature, whose mean errors reached 21%)."}, "notes": ["Perturbation theory here doesn't take r²SCAN with spin, so the electronic permittivity is HSE06's, on the same structure.", "The indices and the reflectance, at normal incidence, hold well below the gap and above the vibrations, and the polarisability is by Clausius and Mossotti's relation. A single permittivity is a mean over directions, and the single index and the reflectance follow from the mean electronic permittivity. The principal indices are listed lowest first, and the birefringence is their spread.", "Tensors have x along a and y in the plane of a and b, and a Born tensor is that of the atom at its site's listed position, with a row for each direction of the field. An element's sites are numbered in the structure's order.", "The listed frequencies are harmonic, at Γ and transverse, with each degenerate set given once. Stability away from Γ wasn't calculated.", "The static permittivity is for a cell that keeps its shape, so it leaves out any part from a piezoelectric strain.", "The remaining notes are on the crystal's structure and ground state.", "r²SCAN+U can choose the wrong magnetic order, or give one to a crystal that really has none.", "A U can give moments to a compound with one d electron that really has none, as it does the metal SrVO₃, and VO₂, whose ions really pair.", "With a U, an order of the d orbitals can distort a crystal far more than it really does."], "caution": "Some of these results are doubtful; see the notes after them.", "values": {"static_permittivity": 14.5, "electronic_permittivity": 3.86, "ionic_permittivity": 10.7, "refractive_index": 1.96, "principal_refractive_indices": [1.915, 1.971, 2.005], "birefringence": 0.09, "reflectance_below_the_gap": 0.106, "electronic_polarisability_Å3_per_formula_unit": 25.3, "static_permittivity_tensor": [[14.7, 0, 2.4], [0, 13.3, 0], [2.4, 0, 15.6]], "electronic_permittivity_tensor": [[3.68, 0, -0.04], [0, 4.02, 0], [-0.04, 0, 3.87]], "born_charges_e": [{"site": "Ba", "mean": 2.85, "tensor": [[2.84, 0, 0.11], [0, 2.88, 0], [0.16, 0, 2.83]]}, {"site": "Ti1", "mean": 5.85, "tensor": [[5.59, 0, 0.34], [0, 5.96, 0], [0.94, 0, 5.99]]}, {"site": "Ti2", "mean": 3.66, "tensor": [[4.03, -0.65, 0.13], [-0.61, 3.56, -0.29], [0.25, -0.19, 3.39]]}, {"site": "B1", "mean": 2.58, "tensor": [[2.82, 0, -1.06], [0, 3.46, 0], [-0.93, 0, 1.45]]}, {"site": "B2", "mean": 2.69, "tensor": [[1.97, 0, -1.37], [0, 3.49, 0], [-2.0, 0, 2.63]]}, {"site": "B3", "mean": 2.71, "tensor": [[2.22, 1.11, -1.06], [0.62, 3.64, 0.14], [-1.16, 0.7, 2.27]]}, {"site": "O1", "mean": -2.19, "tensor": [[-2.23, 0, -0.11], [0, -3.28, 0], [-0.32, 0, -1.07]]}, {"site": "O2", "mean": -2.21, "tensor": [[-2.15, 0, -0.12], [0, -3.25, 0], [-0.02, 0, -1.23]]}, {"site": "O3", "mean": -2.19, "tensor": [[-1.84, 0.61, 0.82], [0.89, -1.89, -0.38], [0.56, -0.13, -2.85]]}, {"site": "O4", "mean": -2.21, "tensor": [[-2.53, -1.24, 0.35], [-1.19, -2.51, -0.14], [0.23, 0.01, -1.61]]}, {"site": "O5", "mean": -2.38, "tensor": [[-2.6, -1.39, -0.07], [-1.54, -3.48, -0.29], [-0.24, -0.52, -1.04]]}, {"site": "O6", "mean": -2.13, "tensor": [[-1.46, 0.19, 0.4], [0.44, -1.86, -0.26], [0.67, -0.3, -3.07]]}, {"site": "O7", "mean": -2.24, "tensor": [[-2.24, 0.91, 0.52], [0.77, -2.09, -0.05], [0.76, -0.42, -2.4]]}], "infrared_active_frequencies_cm-1": [48, 80, 92, 126, 157, 159, 165, 183, 187, 193, 207, 219, 229, 230, 252, 254, 272, 278, 289, 290, 312, 315, 316, 335, 342, 365, 375, 377, 388, 389, 424, 428, 472, 561, 570, 599, 603, 607, 652, 663, 671, 686, 730, 733, 737, 917, 967, 983, 1012, 1085, 1124, 1124, 1198, 1224, 1314, 1344, 1348], "permittivity_that_each_adds": [1.03, 0.16, 0.52, 0.14, 0.03, 0.09, 0.78, 0.88, 0.01, 0.09, 0.12, 0.1, 0.02, 0.26, 0.72, 0.01, 0.2, 0.03, 0.2, 0.04, 0.11, 0.21, 0.58, 0.32, 0.06, 0.52, 0.01, 0.25, 0.24, 0.82, 0.41, 0.54, 0.02, 0.01, 0.0, 0.0, 0.0, 0.0, 0.01, 0.01, 0.0, 0.19, 0.0, 0.05, 0.01, 0.0, 0.01, 0.01, 0.02, 0.18, 0.16, 0.06, 0.16, 0.05, 0.03, 0.15, 0.04], "other_optical_frequencies_cm-1": [], "highest_polar_longitudinal_frequency_cm-1": 1460}, "structure": {"cell": {"a": 7.783, "b": 9.63, "c": 6.251, "beta": 112.01}, "sites": [["Ba", "2a", 0, 0, 0], ["Ti", "2a", 0, 0.4415, 0], ["Ti", "4c", 0.2253, 0.7708, 0.5589], ["B", "2b", 0, 0.0514, 0.5], ["B", "2b", 0, 0.4935, 0.5], ["B", "4c", 0.2194, 0.7168, 0.0628], ["O", "2b", 0, 0.6349, 0.5], ["O", "2b", 0, 0.9065, 0.5], ["O", "4c", 0.0603, 0.4209, 0.346], ["O", "4c", 0.104, 0.1196, 0.4014], ["O", "4c", 0.1806, 0.5758, 0.0287], ["O", "4c", 0.1835, 0.7886, 0.224], ["O", "4c", 0.1988, 0.2825, 0.0749]], "relaxed_in": "r²SCAN+U (U = 1.4 eV on Ti)", "starting_structure": "a calculated one from the Alexandria database"}, "ground_state": {"method": "r²SCAN+U", "program": "dft", "energy_above_hull_meV_per_atom": 38, "magnetic_order": "antiferromagnetic", "kind_of_order_is_decided_in_this_method": false}, "notes_on_the_results": {"notes": ["Of the 10.7 that the ions add to the mean permittivity, 1.03 comes from the vibration at 48 cm⁻¹ (kinetic energy 48% Ba, 35% O and 13% Ti) and 0.88 from that at 183 cm⁻¹ (51% O and 44% Ti). The polar vibrations' mean frequency, weighted by what each adds and taken over inverse squares, is 127 cm⁻¹.", "The lowest optical vibration's kinetic energy is 48% Ba, 35% O and 13% Ti, and the highest one's 72% B and 28% O.", "Where the gap without exact exchange is narrow or closed, as it is here, HSE06's electronic permittivity can be far off.", "A comparison in PBEsol, with a U of 4 eV on Ti, on the crystal relaxed again, gave no result. One of its runs stopped before its end. That relaxation, and any run in PBEsol with phonons or Berry phases, count in this record's times, but not in its values.", "The remaining notes are on the crystal's structure and ground state.", "The crystal's relaxation began in space group R32 with 20 atoms in the primitive cell, and didn't keep that symmetry.", "Against the structure on which the magnetic orders were first compared, the lowest one's relaxation strains the crystal by up to 1.3% and shifts atoms by up to 0.09 Å."]}, "run_times": {"this_property": ["r²SCAN+U finite-difference Γ-point phonons with their ground state (40 atoms, 96 k-points, spin-polarised): 4.8 h on 16 vCPUs (Intel Xeon).", "r²SCAN+U single point with Berry-phase polarisation, 67 runs (40 atoms, 144 k-points, spin-polarised): 49 s to 7.7 min each on 16 vCPUs, summing to 4.8 h.", "HSE06 single point (40 atoms, 24 k-points, spin-polarised): 23 min on 16 vCPUs (Intel Xeon).", "HSE06 DFPT permittivity and Born charges with their ground state (40 atoms, 24 k-points, further k-points of its own for the field's response, spin-polarised): 23 min on 32 vCPUs (Intel Xeon).", "PBEsol+U single point, 2 runs (40 atoms, 24 k-points, spin-polarised): 1.7 to 1.9 min each on 4 vCPUs (Intel Xeon).", "PBEsol+U single point (40 atoms, 96 k-points, spin-polarised): 87 s on 16 vCPUs (Intel Xeon).", "PBEsol+U search for the lowest filling of the orbitals (40 atoms, 9 k-points, spin-polarised, light settings): 6.9 min on 4 vCPUs (Intel Xeon).", "PBEsol+U relaxation (40 atoms, 24 k-points, spin-polarised, 10 steps): 58 s on 16 vCPUs (Intel Xeon).", "PBEsol+U single point with band energies, 3 runs (40 atoms, 96 k-points, spin-polarised): from 33 s (bands at 16 k-points) to 53 s (bands at 78 k-points) on 16 vCPUs (AMD EPYC), summing to 2.0 min.", "PBEsol+U DFPT Γ-point phonons, permittivity and Born charges with their ground state, unfinished (40 atoms, 45 k-points, spin-polarised): 2.0 h on 16 vCPUs (Intel Xeon).", "Together these used 206 vCPU-hours."]}}